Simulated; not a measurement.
{"formula": "Ti4GeSi7", "space_group": "I2_12_12_1", "property": "dilute substitutional solute", "of": {"solute": "P"}, "method": {"name": "r²SCAN supercell, relaxed in a fixed cell and corrected for its strain", "program": "dft", "known_error": "In pure non-magnetic metals, plain r²SCAN missed 22 measured heats of solution by 0.13 eV on average and up to 0.5, 32 changes of volume by 0.6 Å³ and up to 3.8, with transition metals' the worst, and 18 bindings with a vacancy by 0.07 eV and up to 0.2, and all three heats at saturation were 0.3 to 0.7 eV too high; no compound was checked."}, "notes": ["No site between the atoms was calculated. Each relaxation kept its starting symmetry, so a lower form with less would have been missed. Zero-point motion and the entropy of vibrations are left out.", "An element's sites are numbered in the order in which the structure lists them."], "structure": {"cell": {"a": 8.28, "b": 8.553, "c": 9.618}, "sites": [["Ti", "4a", 0.2494, 0, 0.25], ["Ti", "4b", 0.25, 0.5006, 0], ["Ti", "4c", 0, 0.25, 0.3747], ["Ti", "4c", 0, 0.25, 0.8766], ["Ge", "4a", 0.5862, 0, 0.25], ["Si", "4a", 0.9164, 0, 0.25], ["Si", "8d", 0.0894, 0.0015, 0.0031], ["Si", "8d", 0.1624, 0.2509, 0.1257], ["Si", "8d", 0.1633, 0.2461, 0.6218]], "relaxed_in": "r²SCAN", "starting_structure": "an ordered model of a disordered alloy, made by putting other elements into a structure from the Materials Project or the Crystallography Open Database and relaxing it with the learned potential PET-OMat"}, "values": {"replaces": "Ge", "heat_of_solution_from_its_element_eV": -0.81, "chemical_potential_of_the_replaced_atom_for_that_heat_from_its_element_eV": 0.0, "heat_of_solution_at_saturation_eV": 0.28, "change_of_volume_Å3_per_solute_atom": -4.3}, "ground_state": {"method": "r²SCAN", "program": "dft", "energy_above_hull_meV_per_atom": 45, "magnetic_order": "none"}, "notes_on_the_results": {"notes": ["One atom of P took the place of one of Ge or Si or Ti in a supercell of 96 atoms that repeats every 11.9 Å, and the atoms were relaxed in the fixed cell. Each of nine unlike sites was calculated.", "Its heat of solution on Ge is −0.81 eV, counted from black P (space group Cmce; measured enthalpies usually start from red P or else from white P, which lies higher), so dissolving it gives off heat. That is for the growth of the host that favours the solute most, with a chemical potential, counted from the element at 0 K, of 0.00 eV for Ge, in equilibrium with solid TiSi₂ from the Materials Project and solid TiSi from the Materials Project. It would be −0.55 eV on Si4, −0.54 eV on Si2, −0.54 eV on Si3, −0.54 eV on Si1, 2.72 eV on Ti2, 2.95 eV on Ti4, 3.19 eV on Ti1 and 3.22 eV on Ti3, in the growth that favours each. At saturation the heat on Ge is 0.28 eV, with chemical potentials, counted from the elements at 0 K, of −1.09 eV for P and 0.00 eV for Ge, in equilibrium with elemental Ge, solid TiSi₂ from the Materials Project and solid TiP from the Materials Project. The higher that is, the less dissolves. The host lies 45 meV per atom above its competing phases, which set the chemical potentials. Its own atoms' are on average that much higher, and one element's may be several times that, which would shift the heats.", "Relaxing moves the nearest atoms: 5 Ti by 0.06 Å inwards on average; 5 Si by under 0.01 Å on average. By the cell's stress and the host's bulk modulus, each atom of P would shrink the crystal by 4.3 Å³, or 30% of a mean atom's volume. No moment was put on the solute."]}, "run_times": {"this_property": ["Choice of a supercell: 1 s on 16 vCPUs (AMD EPYC).", "r²SCAN single point (24 atoms, 500 k-points): 2.1 min on 4 vCPUs (Intel Xeon 6975P-C).", "r²SCAN single point, 6 runs: from 4 s (24 atoms, 500 k-points) to 9 s (96 atoms, 5×5×5 k-mesh) on one H100 GPU, summing to 33 s.", "r²SCAN single point, 14 runs (96 atoms): from 87 s (16 k-points, spin-polarised) to 8.3 min (5×5×5 k-mesh) on 16 vCPUs, summing to 62 min.", "r²SCAN relaxation in a fixed cell, 4 runs (96 atoms, 16 k-points): from 5 s (5 steps) to 7 s (8 steps) on one H100 GPU, summing to 24 s.", "r²SCAN relaxation in a fixed cell, 14 runs (96 atoms, 16 k-points): from 49 s (4 steps) to 3.6 min (9 steps) on 16 vCPUs, summing to 26 min.", "Together these used 23 vCPU-hours and 58 s of an H100.", "Its runs, timed or not, include those on the perfect crystal, but not any shared ones behind its elements' energies and its competing phases."]}}